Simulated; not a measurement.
{"property": "binding energies and charge levels of a defect pair", "host": "bixbyite In₂O₃", "formula": "In2O3", "space_group": "Ia-3", "defect": "Sn on a site of In next to Ti on a site of In", "symbol": "Sn_In–Ti_In", "method": "The defects' values and the gaps are calculated by DFT, and not measured. The main ones are the hybrid HSE06's, with PBE0's and r²SCAN's beside them where those were obtained. The program is the DFT code, a plane-wave PAW code, at 420 eV, with one mean-value k-point in each supercell. In every functional the cell is held at r²SCAN's lattice, and the host's sites and the distances between them are r²SCAN's. At each charge r²SCAN relaxed many starts in the small cell (sites, bonds made or broken, spins and random moves), and the best of those in the main cell. HSE06 then relaxed the best few at the charges that might be stable, with further starts where a carrier might settle on one atom. PBE0, whose gap is wider, relaxed HSE06's lowest states again. Charged cells have Kumagai and Oba's correction (Phys. Rev. B 89, 195205), by our own code, with the static permittivity. Band edges are the perfect crystal's in the same functional, a hybrid's from a coarse mesh plus r²SCAN's change to a fine one, and they aren't shifted to the measured gap. As a check of the size, r²SCAN's lowest structures were relaxed again in the large cell. There is no spin–orbit coupling, dispersion term or vibrational energy. Each run's spin is collinear and fixed. Open shells with no net spin were tried only on dangling bonds in a covalent crystal, or where some moments had turned over by themselves. Holes on separate anions were mostly tried only with parallel spins, so their net spin is undecided.", "known_error": "Against 60 measured levels of pairs, most of them in Si and none a deep one in an oxide, this method's HSE06 missed by 0.09 eV on average and by at most 0.42, so close levels or spins may be in the wrong order, and 14 of the 60 came out metastable or at or beyond a band's edge. Against 18 measured binding energies HSE06 missed by 0.21 eV on average and by at most 0.74, nearly always binding too strongly. Other functionals' values weren't checked against measurements. Levels in wide-gap oxides and nitrides are probably less sure, since they move with the share of exact exchange. The large cell moved about 95% of r²SCAN's levels and bindings by 0.09 eV or less, though it tends to move a layered host's further. Searching 61 defects again, with three times the random moves, found a lower state in HSE06 for 5 of them, by 0.2 to 0.5 eV, and at 7 of 183 stable charges.", "definitions": "The two parts are nearest neighbours of their kinds of site, and an interstitial lies beside its partner or on an atom beside it. A binding energy is the separate parts' energy less the pair's, so it's positive where they attract. At a fixed charge the parts share it in the cheapest way that their counted states allow, which may leave a hole (h⁺) or an electron (e⁻) to the crystal. At a given Fermi level each has its own stable charge, and electrons come and go at that level. A neutral defect is the lowest of its neutral state and its charged ones with their carriers given to the crystal, at the band's edge or self-trapped. Each charge has the lowest sites, shape and spin that were found for it, so a level may join states on unlike sites. Levels are thermodynamic. Stable charges, structures and unlabelled values are HSE06's. A level at or just beyond an edge is of a localised state, and may lie inside the real gap, above all where HSE06's is too narrow. Another functional's values are for the same charges, from its own valence band, and may lie outside its own gap. They're left out where no such state was obtained in it, or its lowest isn't counted. A state isn't counted if a carrier has over 30% of its weight spread on the far half of the atoms, so shallow, hydrogen-like levels are missing, and such a donor or acceptor shows as charged across the gap. Nor is one in which the host breaks down at an extreme charge, by joining its anions with more holes than the parts bring or by further atoms leaving their sites, though most that have a milder charge's shape do count, as do most pairs with v_O at +2. Such states weren't searched in full. A state's energy is its cell's less the perfect cell's, with its electrons exchanged at the valence band's top and no reservoir for its atoms. Its nearest atoms are in Å from its middle. An atom's moment is the spin in its share of the cell, which can be a neighbour's dangling bond's. A small v is a vacancy.", "notes_with_values_in_HSE06_unless_they_name_another_method": ["Some of these results are doubtful; see the notes after them."], "band_gap_eV": {"HSE06": 2.6, "PBE0": 3.3, "r2SCAN": 1.66}, "binding_energies": {"at_fixed_charge": [{"reaction": "Sn_In(+1) + Ti_In(+1) → Sn_In–Ti_In(+2)", "binding_eV": {"HSE06": -0.34, "PBE0": -0.34, "r2SCAN": -0.34, "r2SCAN_in_the_large_cell": -0.34}}], "by_fermi_level_in_HSE06": [{"fermi_level": "the host's own trapped hole's", "reaction": "Sn_In(+1) + Ti_In(+1) → Sn_In–Ti_In(+2)", "doubt": "Undecided, since in HSE06 it would move by -0.7 eV with the rearranged states that aren't counted.", "binding_eV": {"HSE06": -0.34}}, {"fermi_level": "mid-gap", "reaction": "Sn_In(+1) + Ti_In(+1) → Sn_In–Ti_In(+2)", "binding_eV": {"HSE06": -0.34}}, {"fermi_level": "the conduction band's bottom", "reaction": "Sn_In(+1) + Ti_In(+1) → Sn_In–Ti_In(+2)", "binding_eV": {"HSE06": -0.34}}], "between_neutral_defects_in_HSE06": {"binding_eV": {"HSE06": -0.34}, "with_their_carriers_in_the_crystal": ["Sn_In–Ti_In(+2)", "Sn_In(+1)", "Ti_In(+1)"]}}, "stable_charges_in_HSE06": [2], "charge_transition_levels": [], "parts_alone": {"Sn_In": {"stable_charges_in_HSE06": [1], "charge_transition_levels": []}, "Ti_In": {"stable_charges_in_HSE06": [1], "charge_transition_levels": []}}, "states": [{"method": "HSE06", "charge": 2, "stable_for_fermi_levels_eV": [0.0, 2.6], "net_spin_μB": 0, "structure": "One Sn lies on a 6-fold site of In, with 6 O at 2.08 to 2.13 Å. One Ti lies on a 6-fold site of In, with 6 O at 1.91 to 2.14 Å. Those two atoms are 3.81 Å apart.", "energy_eV": {"HSE06": 2666.86}, "of_which_Kumagai_Oba_correction_eV": 0.499, "nearest_atoms": ["Sn 0.01 1.27 1.42", "Ti -0.01 -1.27 -1.42", "O -0.83 -2.25 -0.01", "O 1.23 -2.64 -2.04", "O -1.20 0.16 -2.06", "O 0.82 -0.14 0.04", "O 1.39 2.56 0.55", "O -1.34 -0.02 2.33", "O 1.33 0.39 2.76", "O -1.28 2.18 0.07", "O -1.33 -2.38 -2.60", "O -0.86 2.64 2.74", "O 1.37 -0.11 -2.58"], "next_state_found": {"method": "HSE06", "higher_by_eV": {"HSE06": 0.06}, "net_spin_μB": 0, "structure": "One Sn lies on a 6-fold site of In, with 6 O at 2.05 to 2.16 Å. One Ti lies on a 6-fold site of In, with 6 O at 1.90 to 2.15 Å. Those two atoms are 3.83 Å apart."}}], "search": {"charges_tried": [0, 1, 2, 3], "r2SCAN_relaxations_in_the_small_cell": 213, "r2SCAN_relaxations_in_the_main_cell": 9, "HSE06_relaxations": 3}, "host_crystal": {"lattice": "relaxed in r²SCAN", "primitive_cell_Å": ["5.0785 5.0785 5.0785", "5.0785 -5.0785 -5.0785", "-5.0785 5.0785 -5.0785"], "atoms_Å": ["In 0.0000 0.0000 0.0000", "In 0.0000 5.0785 0.0000", "In 0.0000 0.0000 -5.0785", "In 5.0785 0.0000 0.0000", "In -2.1945 5.0785 -2.5393", "In 7.2731 0.0000 -2.5393", "In 2.1945 0.0000 -2.5393", "In 2.8840 5.0785 -2.5393", "In 2.5393 2.8840 0.0000", "In 2.5393 2.1945 -5.0785", "In 7.6178 2.1945 0.0000", "In -2.5393 2.8840 -5.0785", "In 0.0000 2.5393 -7.2731", "In 5.0785 2.5393 2.1945", "In 5.0785 2.5393 -2.8840", "In 0.0000 2.5393 -2.1945", "O 0.9685 1.4232 -3.7361", "O 4.1100 3.6553 -1.3424", "O -0.9685 3.6553 -3.7361", "O 6.0471 1.4232 -1.3424", "O 0.9685 8.7339 -1.3424", "O 4.1100 -3.6553 -3.7361", "O -0.9685 6.5017 -1.3424", "O 6.0471 -1.4232 -3.7361", "O 1.3424 6.0471 -3.6553", "O 3.7361 -0.9685 -1.4232", "O 1.3424 4.1100 -1.4232", "O 3.7361 0.9685 -3.6553", "O 3.7361 6.0471 3.6553", "O 1.3424 -0.9685 -8.7339", "O 3.7361 4.1100 1.4232", "O 1.3424 0.9685 -6.5017", "O 1.4232 6.4210 0.9685", "O 3.6553 -1.3424 -6.0471", "O 3.6553 6.4210 -0.9685", "O 1.4232 -1.3424 -4.1100", "O 3.6553 3.7361 -4.1100", "O 1.4232 1.3424 -0.9685", "O 1.4232 3.7361 -6.0471", "O 3.6553 1.3424 0.9685"], "static_permittivity_in_r2SCAN_xx_yy_zz": [10.5, 10.5, 10.5], "supercells": {"small": {"atoms": 80, "nearest_image_Å": 10.2}, "main": {"atoms": 160, "nearest_image_Å": 14.4, "matrix": [[-1, 1, 0], [-1, -1, -2], [-1, -2, -1]], "k_point": [-0.02, 0.52, -0.25]}, "large": {"atoms": 320, "nearest_image_Å": 17.6}}}, "notes_on_the_results": {"notes_with_values_in_HSE06_unless_they_name_another_method": ["Ti_In(+3) has a state in which atoms of the host have joined or left their sites to take the further holes, which isn't counted. It would lie under the less positive charges for a Fermi level below 0.45 eV.", "In HSE06 the host traps a hole by itself, 0.11 eV from the band's edge, so a further one that a defect holds no more than 0.05 eV deeper isn't counted."]}, "run_times": ["search of many r²SCAN relaxations, four at a time, in the small cell, 8 runs (80 atoms): 448 to 1,338 s each on 16 vCPUs (AMD EPYC).", "r²SCAN relaxation, in the main cell, 10 runs: 51 to 219 s each on 8 vCPUs (AMD EPYC).", "HSE06 band edges, in the primitive cell (40 atoms): 15 s on 32 vCPUs (AMD EPYC).", "r²SCAN band edges, in the primitive cell, 2 runs (40 atoms): 7 to 12 s each on 32 vCPUs (AMD EPYC).", "HSE06 relaxation, in the main cell, 4 runs: 6 to 7 s each on one H100.", "r²SCAN relaxation, in the large cell: 54 s on 32 vCPUs (AMD EPYC).", "r²SCAN relaxation, in the large cell: 7 s on one H100.", "PBE0 relaxation, in the main cell, 2 runs: 7 s each on one H100.", "PBE0 band edges, in the primitive cell (40 atoms): 12 s on 32 vCPUs (AMD EPYC)."]}